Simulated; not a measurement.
{"formula": "MnNi6Ga5", "space_group": "Cmmm", "property": "electric field gradients and quadrupole couplings", "method": {"name": "r²SCAN", "program": "our DFT code", "known_error": "In our tests on 74 crystals, none a known magnet or with a U, 83 quadrupole couplings lay typically 10% from the measured ones, but small ones can be far off, and in four salts with nearly degenerate d orbitals Fe's Mössbauer splittings were mostly 1.6 to 3 times too large."}, "notes": ["The gradients are for atoms at rest. Vzz is the tensor's principal value of largest size. A coupling is the size of eQVzz/h, for the isotope's tabulated quadrupole moment Q (Stone, IAEA, INDC(NDS)-0833, 2021). A site's number counts its element's sites in the structure's order.", "The gradients are those of the magnetic state, whose order, uneven filling of the orbitals or slight distortion can give a site a gradient or an asymmetry that the structure's symmetry forbids. Where it makes a site's atoms differ, the largest is given. An NQR line leaves out the hyperfine field of that order, which would split it.", "The remaining notes are on the crystal's structure and ground state.", "r²SCAN can give a metal moments that are too large, or that the real one lacks, and can choose the wrong order."], "caution": "Some of these results are doubtful; see the notes after them.", "structure": {"cell": {"a": 4.082, "b": 12.285, "c": 5.73}, "sites": [["Mn", "2a", 0, 0, 0], ["Ni", "4l", 0, 0.5, 0.2608], ["Ni", "8n", 0, 0.1714, 0.2497], ["Ga", "2d", 0, 0, 0.5], ["Ga", "4i", 0, 0.3398, 0], ["Ga", "4j", 0, 0.3338, 0.5]], "relaxed_in": "r²SCAN", "starting_structure": "a calculated one from the Alexandria database"}, "values": {"sites": {"Mn": {"Vzz_1e21_V_per_m2": 0.24, "asymmetry": 0.38, "isotope": "55Mn", "quadrupole_coupling_size_MHz": 1.89, "highest_NQR_line_MHz": 0.552}, "Ni1": {"Vzz_1e21_V_per_m2": 0.93, "asymmetry": 0.29, "isotope": "61Ni", "quadrupole_coupling_size_MHz": 3.63, "highest_NQR_line_MHz": 1.84}, "Ni2": {"Vzz_1e21_V_per_m2": -0.36, "asymmetry": 0.26, "isotope": "61Ni", "quadrupole_coupling_size_MHz": 1.4, "highest_NQR_line_MHz": 0.709}, "Ga1": {"Vzz_1e21_V_per_m2": 3.57, "asymmetry": 0.86, "Vzz_axis": "along b", "isotope": "69Ga", "quadrupole_coupling_size_MHz": 14.7, "highest_NQR_line_MHz": 8.23}, "Ga2": {"Vzz_1e21_V_per_m2": 1.64, "asymmetry": 0.57, "Vzz_axis": "along c", "isotope": "69Ga", "quadrupole_coupling_size_MHz": 6.78, "highest_NQR_line_MHz": 3.57}, "Ga3": {"Vzz_1e21_V_per_m2": -0.94, "asymmetry": 0.41, "Vzz_axis": "along b", "isotope": "69Ga", "quadrupole_coupling_size_MHz": 3.88, "highest_NQR_line_MHz": 1.99}}}, "ground_state": {"method": "r²SCAN", "program": "our DFT code", "energy_above_hull_meV_per_atom": 31, "magnetic_order": "antiferromagnetic"}, "notes_on_the_results": {"notes": ["By Löwdin's projections, Ga1's p orbital along the axis of Vzz holds 0.80 electrons, and the two across it 0.92 each on average; Ga2's p orbital along the axis of Vzz holds 0.81 electrons, and the two across it 0.91 each on average; Ga3's p orbital along the axis of Vzz holds 0.84 electrons, and the two across it 0.83 each on average. These counts move charge from anions to cations, so they compare only between sites with like neighbours, and to about 0.03 electron. In our tests an imbalance of under 0.2 electron followed the gradient poorly.", "The gradient at Ni1 and Ni2 is less sure than the known error says. In our repeats of gradients over 0.3 × 10²¹ V/m² that passed our other checks, our DFT code's and VASP's sizes differed by over a quarter at 17 of 48 sites of Ni and 12 of 44 of Ir, against 4% of all others.", "At Mn, Ni1 and Ni2, a coarser mesh of k-points may change the gradient by up to a quarter, or by 0.04 × 10²¹ V/m² where it is small.", "Where the asymmetry is near 1, Vzz's sign and axis say little."]}, "run_times": {"this_property": ["Our DFT code, r²SCAN single point with electric field gradients, 2 runs (24 atoms, spin-polarised): 65 s (288 k-points) and 2.3 min (648 k-points) on 16 vCPUs (Intel Xeon).", "Our DFT code, r²SCAN single point (24 atoms, 288 k-points, spin-polarised): 88 s on 16 vCPUs (Intel Xeon).", "Together these used 77 vCPU-minutes."]}}